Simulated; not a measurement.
{"formula": "FeF2", "space_group": "P4_2/mnm", "property": "relaxed structure and ground state", "method": {"name": "r²SCAN+rVV10", "program": "dft", "in_general": "The crystal is relaxed with density functional theory in a plane-wave PAW code, using r²SCAN+rVV10, with spin. That is r²SCAN, a meta-GGA functional, with the nonlocal rVV10 term for dispersion forces. DFT starts from a learned potential's guess (PET-MAD or PET-OMat) where that lies near the starting structure, and from the starting structure too where the guess goes far. A few collinear magnetic orders are tried wherever a moment survives, and the relaxation keeps the starting symmetry unless such an order lowers it. All this is at 0 K, for perfectly ordered crystals, without zero-point energy, spin–orbit coupling or a Hubbard U."}, "structure": {"cell": {"a": 4.627, "c": 3.326}, "sites": [["Fe", "2a", 0, 0, 0], ["F", "4f", 0.3011, 0.3011, 0]], "relaxed_in": "r²SCAN+rVV10", "starting_structure": "a measured one from the Crystallography Open Database", "before_relaxation": {"space_group": "P4_2/mnm", "cell": {"a": 4.695, "c": 3.31}, "sites": [["Fe", "2a", 0, 0, 0], ["F", "4f", 0.301, 0.301, 0]]}}, "values": {"volume_Å3_per_atom": 11.87, "density_g_per_cm3": 4.38, "formation_energy_eV_per_atom": -2.384, "cohesive_energy_eV_per_atom": 4.62, "band_gap_eV": 1.28, "least_direct_gap_eV": 1.28, "magnetic_order": "antiferromagnetic", "net_spin_moment_μB_per_formula_unit": 0.0, "largest_atomic_spin_moment_μB": 3.38}, "measured": ["Measured at an unlisted temperature: a = 4.695 Å and c = 3.310 Å (Baur and Khan, Acta Crystallographica B, 1971; COD 9007536). The relaxed volume is 2.4% smaller. In the measured cell, the relaxed fractional coordinates put every atom within 0.01 Å of its measured place."], "notes_on_the_results": {"notes": ["Relaxed FeF₂: space group P4_2/mnm, 6 atoms in the primitive cell, 11.87 Å³ per atom, 4.38 g/cm³", "Neighbours: Fe has 6 F (2 at 1.97 and 4 at 2.11 Å) [FeF₆ octahedron, angles 76 to 104°]. F has 3 Fe (1 at 1.97 and 2 at 2.11 Å). The shortest Fe–Fe distance is 3.33 Å.", "Formation energy: −2.384 eV per atom, from ferromagnetic bcc Fe (space group Im-3m) and F₂ molecules.", "Cohesive energy: 4.62 eV per atom, from free atoms. The elements' own are Fe 4.92, F 0.89. The calculated values leave out spin–orbit coupling.", "Magnetism: antiferromagnetic, with no net moment. Spins are parallel out to 3.33 Å, and opposed in all of the Fe–Fe pairs at 3.67 Å and in none at 4.63 Å. The spins form alternating (100) layers, 2.3 Å apart. The moments within atomic spheres, whose radii are about 0.4 of each atom's shortest bond and so grow with it, are Fe ±3.38 μB.", "This is the lowest state found from nine collinear starts. On the structure relaxed from parallel spins, rougher runs with fewer k-points give the states these energies in meV per Fe, by the share of Fe–Fe pairs that are opposed: this order (none at 3.34 Å, all at 3.67 Å and none at 4.63 Å), −35; none at 3.34 Å, half at 3.67 Å and half at 4.63 Å, −18.1; none at 3.34 Å, half at 3.67 Å and all at 4.63 Å, −17.8; all at 3.34 Å, half at 3.67 Å and none at 4.63 Å, −15.5; parallel, 0. With each relaxed and with the full k-points, this state lies 36 meV per Fe below parallel spins. The list leaves out further states, from −15.5 up.", "Band gap (r²SCAN+rVV10): 1.28 eV, direct, at A. The valence bands are as high at a point near k = (0.5, 0.5, 0.38), to within 0.01 eV. Here k is in the reciprocal axes of the conventional cell."]}, "run_times": {"this_calculation": ["r²SCAN+rVV10 single point, 15 runs: from 2 s (6 atoms, 72 k-points, light settings) to 30 s (6 atoms, 504 k-points, spin-polarised) on 4 vCPUs, summing to 2.4 min.", "r²SCAN+rVV10 relaxation (6 atoms, 175 k-points, spin-polarised, 6 steps): 33 s on 4 vCPUs (AMD EPYC).", "r²SCAN+rVV10 relaxation (6 atoms, 504 k-points, spin-polarised, 6 steps): 32 s on 16 vCPUs (AMD EPYC).", "r²SCAN+rVV10 single point with band energies (6 atoms, 504 k-points, bands at 143 k-points, spin-polarised): 8 s on 16 vCPUs (AMD EPYC).", "r²SCAN+rVV10 single point with band energies (6 atoms, 504 k-points, bands at 52 k-points, spin-polarised): 30 s on 4 vCPUs (Intel Xeon).", "Together these used 25 vCPU-minutes."]}}